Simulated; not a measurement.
{"subject": "A step of wet etching: the Si–O bond of Si(OSi(OH)₃)(OH)₂–OSi(OH)₃, attacked in water by HF, with 3 further water molecules", "context": "The cluster is a free molecule that stands for one site of SiO₂, with no lattice to hold it. The etchant is met in dilute HF. Clusters and etchants are crossed systematically, so this needn't be a workable etch, and one step's rate isn't a film's etch rate.", "cluster_smiles": "O[Si](O)(O)O[Si:1](O)(O)[O:2][Si](O)(O)O", "etchant_smiles": "[FH:3]", "numbered_atoms": "1 is the centre, 2 leaves it, and 3 or an atom like it attacks. Protons on N, O, S and halogens are free to move, so the names are of the starting forms.", "total_charge": 0, "method": {"search": "A learned potential (OrbMol-v2), with a correction for the solvent that we fitted to DFT, searched at random for the complexes, intermediates and saddles, with protons passing directly or by way of the other molecules. It kept only paths on which the named etchant breaks the named bond, though a water may bind the centre too, and which leave the cluster's other bonds whole. So an attack by another of the molecules, on another bond or on a capping group may be faster. Most of that search ran on a quicker network that we taught to copy the potential, which then refined the lowest. All structures are closed shells, so no path by way of radicals, or of the solid's own electrons and holes, was searched.", "structures_and_vibrations": "B3LYP-D4 in PySCF, in a C-PCM continuum of water with SMD's radii (but at least 2 Å for metals), then converged the lowest candidates, followed each saddle downhill to both its ends by relaxations in short steps, and gave the vibrations, by differences of its forces. Its basis is def2-SVP on H to F, and def2-TZVP on heavier atoms without the main groups' f functions, with diffuse functions on N, chalcogens and halogens. Every structure, vibration and energy here is from DFT or beyond. ", "energies": "Final energies are single points by PySCF, in the def2-TZVPD basis with density fitting, in SMD's continuum of water at 25 °C, with SMD18's radii for Br and I and at least 2 Å for each metal. Elements past Kr have def2's scalar-relativistic core potentials, and there is no other relativity, no spin–orbit coupling and no counterpoise correction. The second continuum is C-PCM, with 1.2 times the van der Waals radii (1.32 Å for H, and at least 2.4 Å for metals) and no surface tensions. The values in a vacuum are on the same structures. There most ions with two or more negative charges don't bind their last electrons, which only the basis holds in. CCSD(T) is a composite estimate of its basis limit in a vacuum, with ωB97M-V's solvation energy added: Hartree–Fock in quadruple zeta, MP2's correlation extrapolated from triple and quadruple zeta (both by PySCF), and Psi4's DLPNO-CCSD(T) less its local MP2 in triple zeta, with its normal cut-offs, but for a tight one on pairs and looser ones on triples. The bases are jun-cc-pV(n+d)Z for H, B to F and Al to Cl, cc-pwCVnZ for the d block, and aug-cc-pwCVnZ less its highest diffuse shell for the heavier p block, with core potentials from Cu on. The d block's outer cores and the heavier p block's d shells are correlated, and other cores are frozen. On 14 small reactions of ours, the local approximation was 0.014 eV (0.6% of their mean size) from canonical CCSD(T) on average, and at most 0.04 eV (3%), and bound every complex a little too weakly.", "charges_and_bond_orders": "Charges, Wiberg's bond orders (both in intrinsic atomic orbitals) and frontier levels are ωB97M-V's in SMD. Atoms are numbered by their lines in that point's own structure, and angles are in degrees.", "free_energies": "A free energy adds to each method's energy the zero-point and thermal terms of a rigid rotor and harmonic oscillator, with Grimme's free-rotor entropy for soft modes, at 1 mol/L. Each state is the lowest arrangement that was found for it, with no symmetry number or entropy of conformers, so values are for one bond. Changes of conformer and of hydrogen bonds, the moves of protons away from an intermediate's centre or within the reactants' and products' complexes, and a metal's uptake of water are all taken to be fast.", "barriers_and_rates": "The barrier is the largest rise in free energy along the path, from the separate reactants, their complex, or any intermediate that is reached before that rise's top. B3LYP-D4, with estimated thermal terms, judges which minima off the path are so reached. But where such a minimum seemed deep enough to raise the barrier, and its way in lay within about 30 kJ/mol of that top, ωB97M-V at 25 °C settles it for all methods. Every method's barrier is along the path that is lowest by ωB97M-V, which needn't be its own lowest. Rates are Eyring's, with no tunnelling or recrossing. The continuum is that of pure water at 25 °C at every temperature, which is a rough stand-in for a hot or concentrated bath, and its own entropy is counted in the energy. Bringing molecules together costs a gas's entropy here, so a barrier from the separate reactants probably grows too fast with temperature, by roughly 15 kJ/mol in 100 K, and these rates give no reliable activation energy."}, "known_errors": "These calculations missed their check against measurements, in every method. On 31 measured rates of molecules in water, ωB97M-V's barriers are 13 kJ/mol (17%) off on average, which is over a hundredfold in rate. It orders 49 of 53 clearly different pairs of molecules' rates rightly, but its differences are about as far off as the measured ones are large. Against 19 etch rates of Si, Ge and their compounds, each taken as one site's barrier, it's 27 kJ/mol (30%) off, and orders only 16 of 21 clear pairs rightly, so it doesn't predict selectivities. Its 22 activation energies are 30 kJ/mol (51%) too low on average. No molecule tested an oxidation, fluoride's attack on Si, or any bond of Si or Ge but Si–O, and nothing tested HfO₂, ZrO₂, a low-k film or any III–V compound but AlN. For Si–O bonds, ωB97M-V's barriers are 13 kJ/mol (19%) too high on average for four methylsiloxanes with H₃O⁺ and OH⁻, but 30 (30%) too low against six etch rates of silica. In our own tests, three new searches in place of the one, with an earlier and less thorough way of following them up, moved 102 barriers by 4 kJ/mol (6%) on average, 13 of them by over 10, and by at most 26. Converging and vibrating the structures again in a triple-zeta basis on every atom moved 21 smaller cases' barriers by 1.2 kJ/mol (1.4%) on average, and by at most 4. The forces leave out the grid's response. Adding it, on a finer grid, moved 34 structures' free energies by 0.3 kJ/mol on average (0.4% of a typical barrier), and by at most 3.", "separate_reactants": {"about": "The zero of every level is the cluster alone at 1 mol/L, and the etchant together with its waters at 1 mol/L, each in the continuum.", "cluster": {"centre": "Si6", "centre's_charge": 1.98, "centre's_neighbours": [{"atoms": "Si6–O9", "group": "O(Si), which leaves", "length_ang": 1.627, "bond_order": 0.71, "charge": -1.02, "hydrogen_bonds_accepted": 0}, {"atoms": "Si6–O5", "group": "O(Si)", "length_ang": 1.629, "bond_order": 0.7, "charge": -1.02, "hydrogen_bonds_accepted": 0, "angle_from_the_leaving_atom": 108}, {"atoms": "Si6–O7", "group": "OH", "length_ang": 1.628, "bond_order": 0.77, "charge": -0.91, "hydrogen_bonds_accepted": 0, "angle_from_the_leaving_atom": 112}, {"atoms": "Si6–O8", "group": "OH", "length_ang": 1.626, "bond_order": 0.77, "charge": -0.91, "hydrogen_bonds_accepted": 0, "angle_from_the_leaving_atom": 106}], "highest_filled_eV": -11.515, "lowest_empty_eV": 0.442}, "etchant_with_its_waters": {"molecules": "HF + 3 H₂O", "highest_filled_eV": -11.694}}, "mechanism": "associative: the centre takes a new group, and the bond breaks afterwards", "lowest_path_found": [{"point": "the reactants' complex", "molecules": "Si₃H₈O₁₀ + HF + 3 H₂O", "free_energy_at_25_C_kJ_per_mol": {"ωB97M-V": 8.1, "PBE0-D3(BJ)": -2.4, "r²SCAN-D4": -3.8, "LC-ωPBE-D3(BJ)": 7.3, "ωB97M-V in C-PCM": 7.5}, "energy_without_thermal_terms_by_ωB97M-V_kJ_per_mol": -56.8, "centre": "Si6", "centre's_charge": 1.98, "centre's_neighbours": [{"atoms": "Si6–O9", "group": "O(Si), which leaves", "length_ang": 1.619, "bond_order": 0.73, "charge": -1.02, "hydrogen_bonds_accepted": 0}, {"atoms": "Si6–O5", "group": "O(Si)", "length_ang": 1.618, "bond_order": 0.72, "charge": -1.02, "hydrogen_bonds_accepted": 0, "angle_from_the_leaving_atom": 110}, {"atoms": "Si6–O7", "group": "OH", "length_ang": 1.628, "bond_order": 0.77, "charge": -0.91, "hydrogen_bonds_accepted": 0, "angle_from_the_leaving_atom": 110}, {"atoms": "Si6–O8", "group": "OH", "length_ang": 1.64, "bond_order": 0.72, "charge": -0.88, "hydrogen_bonds_accepted": 1, "angle_from_the_leaving_atom": 112}]}, {"point": "saddle 1", "what": "Between the two ends of its descents, Si6–F14 forms.", "unstable_mode_per_cm": "162i", "that_mode_mostly_changes": ["Si6–F14"], "free_energy_at_25_C_kJ_per_mol": {"ωB97M-V": 49.5, "PBE0-D3(BJ)": 51.1, "r²SCAN-D4": 41.9, "LC-ωPBE-D3(BJ)": 53.9, "ωB97M-V in C-PCM": 57.5}, "energy_without_thermal_terms_by_ωB97M-V_kJ_per_mol": -27.9, "centre": "Si6", "centre's_charge": 1.92, "centre's_neighbours": [{"atoms": "Si6–O9", "group": "O(Si), which leaves", "length_ang": 1.651, "bond_order": 0.67, "charge": -1.02, "hydrogen_bonds_accepted": 0}, {"atoms": "Si6–O5", "group": "O(Si)", "length_ang": 1.672, "bond_order": 0.62, "charge": -1.03, "hydrogen_bonds_accepted": 0, "angle_from_the_leaving_atom": 100}, {"atoms": "Si6–O7", "group": "OH", "length_ang": 1.642, "bond_order": 0.76, "charge": -0.91, "hydrogen_bonds_accepted": 0, "angle_from_the_leaving_atom": 117}, {"atoms": "Si6–O8", "group": "OH", "length_ang": 1.662, "bond_order": 0.71, "charge": -0.89, "hydrogen_bonds_accepted": 1, "angle_from_the_leaving_atom": 116}, {"atoms": "Si6–F14", "group": "F", "length_ang": 2.163, "bond_order": 0.23, "charge": -0.65, "hydrogen_bonds_accepted": 1, "angle_from_the_leaving_atom": 82}]}, {"point": "intermediate 1", "what": "an adduct", "molecules": "Si₃H₈O₁₀F⁻ + H₃O⁺ + 2 H₂O", "free_energy_at_25_C_kJ_per_mol": {"ωB97M-V": 33.5, "PBE0-D3(BJ)": 35.5, "r²SCAN-D4": 27.5, "LC-ωPBE-D3(BJ)": 36.9, "ωB97M-V in C-PCM": 37.3}, "energy_without_thermal_terms_by_ωB97M-V_kJ_per_mol": -45.4, "centre": "Si6", "centre's_charge": 1.92, "centre's_neighbours": [{"atoms": "Si6–O9", "group": "O(Si), which leaves", "length_ang": 1.735, "bond_order": 0.54, "charge": -1.04, "hydrogen_bonds_accepted": 0}, {"atoms": "Si6–O5", "group": "O(Si)", "length_ang": 1.674, "bond_order": 0.64, "charge": -1.03, "hydrogen_bonds_accepted": 0, "angle_from_the_leaving_atom": 95}, {"atoms": "Si6–O7", "group": "OH", "length_ang": 1.687, "bond_order": 0.69, "charge": -0.9, "hydrogen_bonds_accepted": 1, "angle_from_the_leaving_atom": 90}, {"atoms": "Si6–O8", "group": "OH", "length_ang": 1.702, "bond_order": 0.64, "charge": -0.85, "hydrogen_bonds_accepted": 1, "angle_from_the_leaving_atom": 87}, {"atoms": "Si6–F14", "group": "F", "length_ang": 1.73, "bond_order": 0.49, "charge": -0.66, "hydrogen_bonds_accepted": 0, "angle_from_the_leaving_atom": 174}]}, {"point": "saddle 2", "what": "Between the two ends of its descents, H31 moves from O17 to O9.", "unstable_mode_per_cm": "428i", "that_mode_mostly_changes": ["O9–H31", "O17–H31"], "free_energy_at_25_C_kJ_per_mol": {"ωB97M-V": 34.4, "PBE0-D3(BJ)": 35.1, "r²SCAN-D4": 25.9, "LC-ωPBE-D3(BJ)": 37.1, "ωB97M-V in C-PCM": 38.1}, "energy_without_thermal_terms_by_ωB97M-V_kJ_per_mol": -34.9, "centre": "Si6", "centre's_charge": 1.93, "centre's_neighbours": [{"atoms": "Si6–O9", "group": "O(Si), which leaves", "length_ang": 1.861, "bond_order": 0.41, "charge": -0.94, "hydrogen_bonds_accepted": 1}, {"atoms": "Si6–O5", "group": "O(Si)", "length_ang": 1.656, "bond_order": 0.66, "charge": -1.02, "hydrogen_bonds_accepted": 0, "angle_from_the_leaving_atom": 92}, {"atoms": "Si6–O7", "group": "OH", "length_ang": 1.675, "bond_order": 0.69, "charge": -0.9, "hydrogen_bonds_accepted": 0, "angle_from_the_leaving_atom": 85}, {"atoms": "Si6–O8", "group": "OH", "length_ang": 1.667, "bond_order": 0.72, "charge": -0.91, "hydrogen_bonds_accepted": 0, "angle_from_the_leaving_atom": 86}, {"atoms": "Si6–F14", "group": "F", "length_ang": 1.709, "bond_order": 0.51, "charge": -0.65, "hydrogen_bonds_accepted": 0, "angle_from_the_leaving_atom": 176}], "other_changing_bonds": [{"atoms": "O9–H31", "length_ang": 1.239, "bond_order": 0.38}, {"atoms": "O17–H31", "length_ang": 1.175, "bond_order": 0.45}]}, {"point": "intermediate 2", "what": "an adduct", "molecules": "Si₃H₉O₁₀F + 3 H₂O", "free_energy_at_25_C_kJ_per_mol": {"ωB97M-V": 30.9, "PBE0-D3(BJ)": 34.9, "r²SCAN-D4": 27.7, "LC-ωPBE-D3(BJ)": 36.3, "ωB97M-V in C-PCM": 30.6}, "energy_without_thermal_terms_by_ωB97M-V_kJ_per_mol": -40.7, "centre": "Si6", "centre's_charge": 1.94, "centre's_neighbours": [{"atoms": "Si6–O9", "group": "OH(Si), which leaves", "length_ang": 1.962, "bond_order": 0.33, "charge": -0.87, "hydrogen_bonds_accepted": 0}, {"atoms": "Si6–O5", "group": "O(Si)", "length_ang": 1.641, "bond_order": 0.68, "charge": -1.02, "hydrogen_bonds_accepted": 0, "angle_from_the_leaving_atom": 90}, {"atoms": "Si6–O7", "group": "OH", "length_ang": 1.665, "bond_order": 0.7, "charge": -0.9, "hydrogen_bonds_accepted": 0, "angle_from_the_leaving_atom": 83}, {"atoms": "Si6–O8", "group": "OH", "length_ang": 1.655, "bond_order": 0.73, "charge": -0.91, "hydrogen_bonds_accepted": 0, "angle_from_the_leaving_atom": 84}, {"atoms": "Si6–F14", "group": "F", "length_ang": 1.685, "bond_order": 0.53, "charge": -0.64, "hydrogen_bonds_accepted": 0, "angle_from_the_leaving_atom": 175}]}, {"point": "saddle 3", "what": "Between the two ends of its descents, Si6–O9 breaks.", "unstable_mode_per_cm": "138i", "that_mode_mostly_changes": ["Si6–O9"], "free_energy_at_25_C_kJ_per_mol": {"ωB97M-V": 31.2, "PBE0-D3(BJ)": 37.7, "r²SCAN-D4": 30.0, "LC-ωPBE-D3(BJ)": 39.9, "ωB97M-V in C-PCM": 30.2}, "energy_without_thermal_terms_by_ωB97M-V_kJ_per_mol": -39.1, "centre": "Si6", "centre's_charge": 1.97, "centre's_neighbours": [{"atoms": "Si6–O9", "group": "OH(Si), which leaves", "length_ang": 2.26, "bond_order": 0.2, "charge": -0.88, "hydrogen_bonds_accepted": 0}, {"atoms": "Si6–O5", "group": "O(Si)", "length_ang": 1.623, "bond_order": 0.71, "charge": -1.02, "hydrogen_bonds_accepted": 0, "angle_from_the_leaving_atom": 85}, {"atoms": "Si6–O7", "group": "OH", "length_ang": 1.648, "bond_order": 0.72, "charge": -0.89, "hydrogen_bonds_accepted": 0, "angle_from_the_leaving_atom": 79}, {"atoms": "Si6–O8", "group": "OH", "length_ang": 1.64, "bond_order": 0.75, "charge": -0.91, "hydrogen_bonds_accepted": 0, "angle_from_the_leaving_atom": 80}, {"atoms": "Si6–F14", "group": "F", "length_ang": 1.65, "bond_order": 0.57, "charge": -0.61, "hydrogen_bonds_accepted": 0, "angle_from_the_leaving_atom": 176}]}, {"point": "the products' complex", "molecules": "Si₂H₅O₆F + SiH₄O₄ + 3 H₂O", "free_energy_at_25_C_kJ_per_mol": {"ωB97M-V": 0.9, "PBE0-D3(BJ)": -5.1, "r²SCAN-D4": -7.6, "LC-ωPBE-D3(BJ)": 6.8, "ωB97M-V in C-PCM": -0.5}, "energy_without_thermal_terms_by_ωB97M-V_kJ_per_mol": -70.3, "centre": "Si6", "centre's_charge": 2.01, "centre's_neighbours": [{"atoms": "Si6–O9", "group": "OH(Si), which leaves", "length_ang": 3.568, "bond_order": 0, "charge": -0.9, "hydrogen_bonds_accepted": 1}, {"atoms": "Si6–O5", "group": "O(Si)", "length_ang": 1.61, "bond_order": 0.74, "charge": -1.03, "hydrogen_bonds_accepted": 0}, {"atoms": "Si6–O7", "group": "OH", "length_ang": 1.616, "bond_order": 0.8, "charge": -0.93, "hydrogen_bonds_accepted": 0}, {"atoms": "Si6–O8", "group": "OH", "length_ang": 1.629, "bond_order": 0.75, "charge": -0.9, "hydrogen_bonds_accepted": 1}, {"atoms": "Si6–F14", "group": "F", "length_ang": 1.606, "bond_order": 0.63, "charge": -0.58, "hydrogen_bonds_accepted": 0}]}], "barrier": {"at_25_C_kJ_per_mol": {"ωB97M-V": 49.5, "PBE0-D3(BJ)": 53.5, "r²SCAN-D4": 45.7, "LC-ωPBE-D3(BJ)": 53.9, "ωB97M-V in C-PCM": 57.5}, "range_over_the_methods_kJ_per_mol": 11.8, "that_range_as_percent_of_ωB97M-V's_barrier": 24, "by_ωB97M-V_it_runs": "from the separate reactants to saddle 1", "its_parts_by_ωB97M-V_kJ_per_mol": {"energy_in_a_vacuum": -23.9, "the_continuum": -4.1, "zero_point_energy": 17.1, "thermal_enthalpy": -5.6, "minus_T_times_entropy": 65.8}, "the_same_rise_by_the_structures'_B3LYP-D4_kJ_per_mol": 47.2}, "rates": [{"celsius": 25, "barrier_by_ωB97M-V_kJ_per_mol": 49.5, "log10_of_the_rate_per_second_with_1_mol_per_L_of_etchant": {"ωB97M-V": 4.1, "PBE0-D3(BJ)": 3.4, "r²SCAN-D4": 4.8, "LC-ωPBE-D3(BJ)": 3.3, "ωB97M-V in C-PCM": 2.7}, "log10_of_the_dilute_rate_constant_from_the_separate_reactants_by_ωB97M-V_L_per_mol_s": 4.1}, {"celsius": 80, "barrier_by_ωB97M-V_kJ_per_mol": 61.7, "log10_of_the_rate_per_second_with_1_mol_per_L_of_etchant": {"ωB97M-V": 3.7, "PBE0-D3(BJ)": 3.5, "r²SCAN-D4": 4.9, "LC-ωPBE-D3(BJ)": 3.1, "ωB97M-V in C-PCM": 2.5}}], "net_reaction": {"about": "That bond's reaction with the neutral reagent, between separate molecules in the continuum with no explicit water, each at 1 mol/L but for water, which is pure. Against eight measured equilibria, ωB97M-V's net reactions are 28 kJ/mol (109%) too favourable for the four in which HF replaces a borate's OH, and 6 (47%) off on average for the rest. Against the NBS tables (Wagman et al., J. Phys. Chem. Ref. Data 11, Suppl. 2, 1982), ωB97M-V in SMD hydrates a lone HF 14 kJ/mol (43%) too weakly, and a water 4 kJ/mol (16%) too strongly, which by itself makes the side with HF too high.", "smiles": "F + O[Si](O)(O)O[Si](O)(O)O[Si](O)(O)O >> O[Si](O)(O)O + O[Si](O)(O)O[Si](O)(O)F", "free_energy_at_25_C_kJ_per_mol": {"ωB97M-V": -29.6, "PBE0-D3(BJ)": -25.5, "r²SCAN-D4": -30.4, "LC-ωPBE-D3(BJ)": -26.1, "CCSD(T)": -30.9, "ωB97M-V in C-PCM": -24.8}, "energy_without_thermal_terms_by_ωB97M-V_kJ_per_mol": -5.0}, "other_saddles_or_held_points": {"about": "These are the structures' own B3LYP-D4 energies, with no thermal terms, above the reactants' complex. None is on the paths above.", "list": [{"between": ["intermediate 1", "an adduct"], "is_a_saddle": true, "energy_kJ_per_mol": 47.1, "changing_bonds_ang": ["O–H 1.21", "O–H 1.20"]}, {"between": ["the reactants' complex", "an adduct"], "is_a_saddle": true, "energy_kJ_per_mol": 50.7, "changing_bonds_ang": ["Si–F 2.17", "O–H 1.54", "O–H 1.03"]}]}, "starts_in_the_search": 10277, "series": ["Si(OH)–OSi(OH)₃, with OH or OSi(OH)₃ on the centre, in which what changes is the number of OSi(OH)₃ groups on the centre", "Si(OSi(OH)₃)(OH)₂–OSi(OH)₃ with each etchant"], "structures_ang": {"the separate cluster": ["O 1.073 -2.016 0.467", "Si 1.214 -0.681 1.416", "O -0.103 -0.438 2.345", "O 2.513 -0.868 2.373", "O 1.410 0.538 0.356", "Si 0.749 1.548 -0.737", "O 1.774 1.749 -1.986", "O 0.421 3.015 -0.118", "O -0.682 0.932 -1.205", "Si -1.710 -0.326 -1.095", "O -0.982 -1.737 -1.448", "O -2.918 -0.219 -2.176", "O -2.220 -0.269 0.472", "H 0.995 -2.886 0.890", "H -0.952 -0.325 1.865", "H 2.686 -0.236 3.087", "H 2.214 0.976 -2.373", "H 1.152 3.593 0.148", "H -0.233 -1.998 -0.869", "H -3.505 0.552 -2.172", "H -2.897 -0.902 0.760"], "the reactants' complex": ["O 3.961 0.058 -0.830", "Si 2.452 0.135 -0.215", "O 2.611 -0.438 1.297", "O 1.855 1.657 -0.164", "O 1.434 -0.779 -1.110", "Si 0.251 -1.878 -1.210", "O 0.760 -3.304 -1.809", "O -0.809 -1.260 -2.298", "O -0.423 -2.099 0.245", "Si -1.009 -1.549 1.669", "O -1.136 -2.808 2.696", "O 0.072 -0.527 2.348", "O -2.462 -0.853 1.461", "F 0.586 2.559 -2.257", "O -0.065 2.082 1.763", "O -1.457 1.389 -2.146", "O -2.338 1.623 0.370", "H 4.135 0.402 -1.718", "H 1.775 -0.544 1.810", "H 1.416 2.028 -0.977", "H 1.252 -3.918 -1.242", "H -1.546 -1.807 -2.611", "H -1.456 -3.661 2.367", "H -0.057 0.456 2.259", "H -2.508 0.044 1.038", "H 0.682 2.074 1.117", "H 0.125 2.788 2.400", "H -1.573 1.961 0.903", "H -0.368 2.016 -2.213", "H -1.262 0.425 -2.247", "H -1.824 1.496 -1.224", "H -3.074 2.235 0.527"], "saddle 1": ["O 0.924 0.801 -2.925", "Si 1.353 -0.767 -2.764", "O 0.165 -1.760 -3.352", "O 2.730 -0.871 -3.634", "O 1.512 -1.243 -1.240", "Si 1.351 -0.935 0.396", "O 2.049 -2.316 0.944", "O 2.174 0.509 0.429", "O -0.292 -0.831 0.521", "Si -1.577 -0.480 -0.404", "O -2.844 -0.424 0.638", "O -1.314 0.952 -1.165", "O -1.921 -1.596 -1.534", "F 1.249 -0.528 2.518", "O -2.572 0.636 3.155", "O 0.164 2.505 0.515", "O -0.139 1.414 2.927", "H 0.101 1.044 -2.450", "H -0.100 -1.661 -4.280", "H 3.213 -1.710 -3.658", "H 2.077 -2.370 1.911", "H 2.426 0.780 1.325", "H -3.737 -0.289 0.283", "H -0.898 1.657 -0.608", "H -1.268 -1.748 -2.256", "H -2.673 -0.058 3.825", "H 0.327 3.453 0.390", "H -2.746 0.196 2.289", "H 1.008 2.047 0.309", "H -1.112 1.107 3.045", "H -0.090 1.934 2.070", "H 0.459 0.548 2.779"], "intermediate 1": ["O -0.807 -0.638 -2.710", "Si -1.808 0.459 -2.048", "O -2.744 1.086 -3.239", "O -2.815 -0.370 -1.036", "O -1.041 1.674 -1.308", "Si 0.117 1.957 -0.132", "O -0.418 2.594 1.335", "O 1.732 1.620 -0.549", "O 0.044 0.355 0.528", "Si -0.737 -0.513 1.612", "O -1.881 0.384 2.377", "O 0.370 -1.122 2.674", "O -1.445 -1.831 0.917", "F 0.346 3.563 -0.734", "O 0.557 -2.339 -1.059", "O 3.005 -1.242 1.957", "O 2.604 -0.768 -0.519", "H -0.288 -1.253 -2.138", "H -2.409 1.848 -3.736", "H -3.508 0.126 -0.574", "H -0.502 3.558 1.338", "H 2.197 2.319 -1.032", "H -1.681 1.340 2.293", "H 0.079 -1.724 3.375", "H -2.098 -1.574 0.229", "H -0.100 -2.421 -0.334", "H 2.254 0.205 -0.563", "H 0.742 -3.239 -1.370", "H 3.493 -0.531 2.403", "H 2.823 -0.949 0.474", "H 1.834 -1.380 -0.744", "H 2.084 -1.194 2.312"], "saddle 2": ["O -1.548 2.767 -2.195", "Si -0.910 1.468 -1.422", "O -2.044 0.722 -0.486", "O -0.487 0.491 -2.649", "O 0.321 1.964 -0.500", "Si 1.576 1.592 0.514", "O 1.336 1.837 2.154", "O 2.909 0.834 -0.140", "O 0.907 -0.117 0.823", "Si -0.077 -0.574 2.062", "O -1.315 0.518 2.175", "O 0.734 -0.773 3.465", "O -0.728 -2.023 1.745", "F 2.275 3.141 0.330", "O -2.305 -2.018 -0.468", "O -0.275 -2.192 -2.215", "O 1.760 -1.839 -0.637", "H -1.713 3.570 -1.679", "H -1.929 0.779 0.490", "H -0.393 -0.483 -2.519", "H 1.547 2.728 2.467", "H 3.576 1.451 -0.474", "H -1.071 1.406 2.482", "H 1.323 -0.042 3.711", "H -1.340 -2.108 0.971", "H -2.416 -1.043 -0.572", "H 1.027 -2.047 -1.303", "H -3.193 -2.405 -0.492", "H -1.081 -2.324 -1.652", "H 2.494 -1.436 -1.133", "H 1.349 -1.001 0.076", "H -0.311 -2.843 -2.932"], "intermediate 2": ["O -2.158 0.479 -0.378", "Si -1.167 1.341 -1.364", "O -0.661 0.417 -2.600", "O -2.081 2.555 -1.980", "O 0.060 1.987 -0.527", "Si 1.386 1.866 0.433", "O 1.148 2.020 2.074", "O 2.771 1.235 -0.219", "O 0.938 -0.008 0.802", "Si 0.063 -0.556 2.111", "O -1.266 0.407 2.242", "O 0.972 -0.623 3.459", "O -0.428 -2.069 1.834", "F 1.851 3.472 0.224", "O -2.069 -2.284 -0.304", "O -0.156 -2.216 -2.216", "O 1.985 -1.780 -0.651", "H -2.019 0.568 0.591", "H -0.437 -0.541 -2.476", "H -1.684 3.156 -2.627", "H 1.226 2.921 2.421", "H 3.374 1.903 -0.576", "H -1.106 1.325 2.517", "H 1.476 0.178 3.673", "H -1.058 -2.235 1.084", "H -2.313 -1.336 -0.419", "H 1.274 -2.020 -1.301", "H -2.900 -2.782 -0.273", "H -0.897 -2.439 -1.600", "H 2.703 -1.394 -1.177", "H 1.393 -0.720 0.189", "H -0.219 -2.828 -2.966"], "saddle 3": ["O -1.519 2.709 -2.285", "Si -0.885 1.476 -1.412", "O -2.032 0.781 -0.461", "O -0.359 0.447 -2.545", "O 0.298 2.077 -0.472", "Si 1.601 1.905 0.482", "O 1.304 1.875 2.102", "O 2.872 1.060 -0.118", "O 0.849 -0.209 0.759", "Si -0.089 -0.663 2.030", "O -1.256 0.497 2.176", "O 0.773 -0.883 3.398", "O -0.820 -2.083 1.759", "F 2.210 3.433 0.361", "O -2.393 -1.970 -0.448", "O -0.334 -2.226 -2.188", "O 1.923 -2.080 -0.681", "H -1.766 3.522 -1.819", "H -1.888 0.805 0.513", "H -0.334 -0.534 -2.405", "H 1.470 2.704 2.577", "H 3.610 1.603 -0.436", "H -0.936 1.372 2.455", "H 1.387 -0.172 3.639", "H -1.438 -2.140 0.986", "H -2.478 -0.995 -0.555", "H 1.173 -2.235 -1.306", "H -3.291 -2.334 -0.486", "H -1.139 -2.322 -1.621", "H 2.648 -1.737 -1.227", "H 1.320 -0.914 0.206", "H -0.484 -2.768 -2.977"], "the products' complex": ["O 1.722 -2.056 -1.615", "Si 2.767 -0.941 -1.064", "O 3.057 -1.044 0.536", "O 4.134 -1.246 -1.903", "O 2.232 0.574 -1.387", "Si 1.055 1.660 -1.549", "O -0.168 1.191 -2.495", "O 0.564 2.128 -0.068", "O -2.020 -0.072 -1.025", "Si -2.848 0.720 0.142", "O -2.850 -0.101 1.541", "O -2.095 2.186 0.225", "O -4.389 1.049 -0.282", "F 1.731 2.911 -2.296", "O -0.657 -2.242 -0.349", "O 1.439 0.552 2.010", "O -0.528 -1.301 2.183", "H 0.848 -2.158 -1.156", "H 2.526 -0.465 1.140", "H 4.923 -0.717 -1.714", "H -0.912 0.703 -2.054", "H -0.408 2.274 0.076", "H -2.011 -0.538 1.849", "H -2.485 2.894 0.760", "H -5.053 0.344 -0.244", "H 1.132 1.225 1.357", "H -1.570 -0.939 -0.806", "H -1.101 -3.102 -0.417", "H 1.780 1.043 2.773", "H 0.204 -0.634 2.223", "H -0.555 -2.059 0.620", "H -0.461 -1.835 2.989"]}, "run_times": ["search by a learned potential (OrbMol-v2) plus a model of solvation (32 atoms): 1,226 s on 32 vCPUs (AMD EPYC).", "convergence of saddles, with the descents to their ends, by B3LYP-D4 in C-PCM water, in PySCF, 5 runs (32 atoms): 802 to 1,568 s each on 16 vCPUs (AMD EPYC, Intel Xeon).", "relaxation of the lowest candidates by B3LYP-D4 in C-PCM water, in PySCF, 5 runs (32 atoms): 110 to 893 s each on 16 vCPUs (AMD EPYC, Intel Xeon).", "vibrations by B3LYP-D4 in C-PCM water, in PySCF, 7 runs (32 atoms): 852 to 1,647 s each on 32 vCPUs (AMD EPYC, Intel Xeon).", "def2-TZVPD single points in PySCF, in four functionals in SMD water, and in ωB97M-V also in C-PCM and a vacuum, 9 runs (32 atoms): 1,116 to 1,516 s each on 8 vCPUs (AMD EPYC, Intel Xeon).", "search by a learned potential (OrbMol-v2) plus a model of solvation, 3 runs (11 to 21 atoms): 110 to 370 s each on 16 vCPUs (AMD EPYC, Intel Xeon).", "relaxation of the lowest candidates by B3LYP-D4 in C-PCM water, in PySCF, 2 runs (14 to 21 atoms): 283 to 318 s each on 8 vCPUs (AMD EPYC, Intel Xeon).", "vibrations by B3LYP-D4 in C-PCM water, in PySCF, 2 runs (14 to 21 atoms): 184 to 571 s each on 16 vCPUs (AMD EPYC).", "relaxation of the lowest candidates by B3LYP-D4 in C-PCM water, in PySCF, 3 runs (2 to 11 atoms): 12 to 117 s each on 4 vCPUs (AMD EPYC).", "vibrations by B3LYP-D4 in C-PCM water, in PySCF, 3 runs (2 to 11 atoms): 7 to 113 s each on 4 vCPUs (AMD EPYC).", "search by a learned potential (OrbMol-v2) plus a model of solvation, 2 runs (2 to 9 atoms): 11 to 208 s each on 4 vCPUs (AMD EPYC).", "def2-TZVPD single points in PySCF, in four functionals in SMD water, and in ωB97M-V also in C-PCM and a vacuum, 5 runs (2 to 21 atoms): 11 to 960 s each on 4 vCPUs (AMD EPYC, Intel Xeon)."]}